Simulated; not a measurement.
{"material": "amorphous Si₀.₆Ba₀.₄O₁.₆ on Si₃Ge", "family": "amorphous insulators on silicon, germanium and other cubic channels", "design": {"channel": "Si3Ge", "host": "Si", "guest": "Ba", "share": 0.4, "nitrogen": 0}, "what": "one periodic stack of amorphous Si₀.₆Ba₀.₄O₁.₆ and Si₃Ge(001), with two interfaces", "formula": "Ba18Ge24O88Si91", "method": "A stack is periodic, with two abrupt interfaces on Si₃Ge(001), and has no native oxide, interlayer, hydrogen or fixed charge. The insulator has just enough extra anions to take the electrons of the faces' cut bonds. The channel is an unstrained, ordered cell of eight atoms, and not a random alloy. The insulator was melted and quenched between the faces by the learned potential PET-MAD, with every mass set to 25 u, under restraints that keep the channel whole, its back bonds free of anions, the anions apart and the film unpolarised. Then r²SCAN relaxed it for up to about eight steps at one k-point, with the channel's inner planes held, and lined up the two sides by the potentials at their atoms. The insulator's edges are medians over 6 cells of the glass alone, which PET-MAD quenched and r²SCAN relaxed. They are from PBE0 with 1/ε∞ of exact exchange, in one snapshot of PET-MAD's zero-point and 300 K vibrations. The channel's edges are HSE06's at r²SCAN's lattice, with the valence edge raised as spin–orbit coupling raises r²SCAN's. The code is our DFT code, but for the channel's lattice and spin–orbit shift and the glass's ε∞, which are VASP's.", "check_against_measurements": {"summary": "This method failed its check, against internal photoemission from one group on 12 channels and photoemission from seven groups on silicon. Between channels, a change in the insulator's conduction edge over the channel's valence edge was 0.68 eV off (root mean square), where 0.5 was allowed and predicting no change gives 0.70. A change of insulator was 0.69 eV off for electrons, against 0.64, and 0.87 for holes, against 0.92. Without silica, both were about twice as far off as predicting no change. Against internal photoemission, the conduction edges of insulators other than silica lay 0.5 eV too low on silicon, on average, and 0.5 eV too high on germanium. Barriers for holes were 0.7 eV too high on average, and Al₂O₃'s and HfO₂'s on silicon 0.9 to 2.3 eV too high. Nine of the alloy channels weren't compared, SiGe among them. The channel's gap, which the barrier for electrons subtracts, is unchecked, as are the density, the permittivity and the bonds.", "properties": {}}, "caveats": ["The potential feels no long-range field, and it sets where the ions near the interface end up, and so the interface's dipole. Melting eight pairs again in r²SCAN moved their mean barriers by up to 0.7 eV, and the standard errors leave that out.", "A stack has a gap if r²SCAN gives it over 0.3 eV at its one k-point. The others are averaged in, and the mean is unsound if they are the majority.", "By our own rule, a cell is partly crystallised if its cations' strongest Bragg peak is over half a perfect crystal's. Glassy ones have 0.15 to 0.4 of it, and some lie between.", "The hybrid's gaps of these glasses can miss those of real films by about 2 eV either way. Silica's is 9.9 eV against a measured 8.9 (Afanas'ev and Stesmans, 2000)."], "against_photoemission": "This very pair wasn't compared. In the check's Si₀.₆Hf₀.₄O₂ on Si, the insulator's conduction edge over the channel's valence edge is 0.28 eV above one group's measured value, and the barrier for holes is 1.22 eV above one group's measured value. In the check's SiO₂ on Si, the insulator's conduction edge over the channel's valence edge is 0.11 eV below the median of 3 series of measurements (whose values span 0.2 eV), and the barrier for holes is 1.13 eV above the median of 5 series of measurements (whose values span 0.5 eV). This design may miss by another amount.", "this_stack": {"electron_barrier_ev": 2.49, "hole_barrier_ev": 3.898, "r2scan_gap_at_one_k_point_ev": 0.61}, "mean_of_all_stacks": {"electron_barrier_ev": 2.31, "hole_barrier_ev": 4.079, "percent_with_a_gap": 90.0}, "partly_crystallised": false, "strongest_bragg_peak_of_the_cations": 0.179, "mean_atom_of_the_channel_faces": {"bonds_to_insulator_anions": 2.0, "bonds_to_insulator_cations": 0.0, "bonds_along_the_face": 0.0, "share_with_under_four_bonds": 0.062}, "largest_force_left_ev_angstrom": 0.049, "quench_ps": 13.8, "structure_from_learned_potential": {"lattice_angstrom": [[10.99, 0.0, 0.0], [0.0, 10.99, 0.0], [0.0, 0.0, 34.898]], "sites_fractional": [["Si", 0.0261, 0.0227, 0.3923], ["Si", 0.2344, 0.2274, 0.3925], ["Si", 0.9818, 0.4819, 0.3854], ["Si", 0.2735, 0.7802, 0.3962], ["Si", 0.4956, 0.9772, 0.3893], ["Si", 0.7704, 0.2844, 0.4005], ["Si", 0.5193, 0.5254, 0.4022], ["Si", 0.7206, 0.7387, 0.3917], ["Ge", 0.1285, 0.3675, 0.3522], ["Si", 0.3829, 0.1272, 0.355], ["Ge", 0.1301, 0.8764, 0.3543], ["Si", 0.3786, 0.6284, 0.3592], ["Ge", 0.621, 0.3792, 0.3597], ["Si", 0.8726, 0.1338, 0.3588], ["Ge", 0.6209, 0.8669, 0.3482], ["Si", 0.8738, 0.6367, 0.355], ["Si", 0.9937, 0.2455, 0.3145], ["Ge", 0.2556, 0.004, 0.3143], ["Si", 0.0024, 0.7531, 0.3154], ["Ge", 0.2554, 0.5058, 0.3164], ["Si", 0.5038, 0.254, 0.3164], ["Ge", 0.7553, 0.0056, 0.3158], ["Si", 0.4917, 0.7411, 0.3132], ["Ge", 0.7486, 0.5008, 0.3162], ["Si", 0.1236, 0.1264, 0.2756], ["Si", 0.3764, 0.3736, 0.2756], ["Si", 0.1236, 0.6264, 0.2756], ["Si", 0.3764, 0.8736, 0.2756], ["Si", 0.6236, 0.1264, 0.2756], ["Si", 0.8764, 0.3736, 0.2756], ["Si", 0.6236, 0.6264, 0.2756], ["Si", 0.8764, 0.8736, 0.2756], ["Si", 0.9986, 0.0014, 0.2371], ["Si", 0.2514, 0.2486, 0.2371], ["Si", 0.9986, 0.5014, 0.2371], ["Si", 0.2514, 0.7486, 0.2371], ["Si", 0.4986, 0.0014, 0.2371], ["Si", 0.7514, 0.2486, 0.2371], ["Si", 0.4986, 0.5014, 0.2371], ["Si", 0.7514, 0.7486, 0.2371], ["Ge", 0.1236, 0.3736, 0.1977], ["Si", 0.3764, 0.1264, 0.1977], ["Ge", 0.1236, 0.8736, 0.1977], ["Si", 0.3764, 0.6264, 0.1977], ["Ge", 0.6236, 0.3736, 0.1977], ["Si", 0.8764, 0.1264, 0.1977], ["Ge", 0.6236, 0.8736, 0.1977], ["Si", 0.8764, 0.6264, 0.1977], ["Si", 0.9986, 0.2486, 0.1575], ["Ge", 0.2514, 0.0014, 0.1575], ["Si", 0.9986, 0.7486, 0.1575], ["Ge", 0.2514, 0.5014, 0.1575], ["Si", 0.4986, 0.2486, 0.1575], ["Ge", 0.7514, 0.0014, 0.1575], ["Si", 0.4986, 0.7486, 0.1575], ["Ge", 0.7514, 0.5014, 0.1575], ["Si", 0.1236, 0.1264, 0.1181], ["Si", 0.3764, 0.3736, 0.1181], ["Si", 0.1236, 0.6264, 0.1181], ["Si", 0.3764, 0.8736, 0.1181], ["Si", 0.6236, 0.1264, 0.1181], ["Si", 0.8764, 0.3736, 0.1181], ["Si", 0.6236, 0.6264, 0.1181], ["Si", 0.8764, 0.8736, 0.1181], ["Si", 0.0072, 0.9895, 0.08], ["Si", 0.2503, 0.25, 0.0792], ["Si", 0.9966, 0.499, 0.0788], ["Si", 0.2566, 0.7488, 0.0772], ["Si", 0.5005, 0.999, 0.0788], ["Si", 0.7562, 0.2477, 0.08], ["Si", 0.4973, 0.5039, 0.0797], ["Si", 0.7498, 0.7523, 0.0775], ["Ge", 0.1105, 0.3589, 0.0396], ["Si", 0.3822, 0.1352, 0.0399], ["Ge", 0.1263, 0.864, 0.0356], ["Si", 0.3834, 0.6265, 0.0362], ["Ge", 0.6276, 0.3796, 0.0433], ["Si", 0.8812, 0.1127, 0.0438], ["Ge", 0.6016, 0.8551, 0.0375], ["Si", 0.8838, 0.63, 0.0381], ["Si", 0.0156, 0.201, 0.0004], ["Ge", 0.2465, 0.0189, 0.9993], ["Si", 0.0212, 0.7203, 0.9931], ["Ge", 0.2247, 0.5067, 0.004], ["Si", 0.5248, 0.2468, 0.0027], ["Ge", 0.7235, 0.0152, 0.0062], ["Si", 0.5097, 0.6764, 0.9812], ["Ge", 0.7411, 0.5124, 0.0001], ["Si", 0.8429, 0.5372, 0.55], ["Ba", 0.1428, 0.2681, 0.7149], ["O", 0.0028, 0.0917, 0.4974], ["O", 0.6255, 0.2132, 0.713], ["O", 0.9227, 0.3477, 0.9036], ["O", 0.9594, 0.9034, 0.6564], ["O", 0.2915, 0.8691, 0.6324], ["O", 0.7154, 0.2999, 0.8114], ["O", 0.9848, 0.9625, 0.4327], ["O", 0.82, 0.7786, 0.8709], ["O", 0.5933, 0.9709, 0.7623], ["O", 0.7192, 0.9992, 0.8829], ["O", 0.2921, 0.3469, 0.8353], ["O", 0.4788, 0.2518, 0.656], ["O", 0.716, 0.4702, 0.8714], ["O", 0.1039, 0.8548, 0.7043], ["O", 0.3165, 0.9697, 0.9531], ["O", 0.6303, 0.6305, 0.4074], ["Si", 0.247, 0.6898, 0.8386], ["Si", 0.4457, 0.9252, 0.9339], ["Si", 0.2412, 0.7441, 0.618], ["O", 0.532, 0.6853, 0.5983], ["Ba", 0.3475, 0.9232, 0.482], ["O", 0.3179, 0.8148, 0.827], ["Ba", 0.6813, 0.8407, 0.6792], ["O", 0.789, 0.0103, 0.473], ["O", 0.8827, 0.3874, 0.4037], ["O", 0.3737, 0.7218, 0.5114], ["O", 0.1209, 0.1135, 0.9805], ["O", 0.4161, 0.4628, 0.692], ["Ba", 0.7759, 0.1299, 0.7585], ["O", 0.2209, 0.7279, 0.5712], ["Ba", 0.458, 0.2039, 0.7893], ["O", 0.4824, 0.7138, 0.6923], ["Si", 0.3885, 0.4418, 0.8537], ["Si", 0.9417, 0.5576, 0.7144], ["Ba", 0.3165, 0.3511, 0.4932], ["O", 0.3221, 0.6229, 0.7384], ["O", 0.6818, 0.7519, 0.7662], ["Si", 0.4353, 0.5777, 0.6033], ["O", 0.7179, 0.6117, 0.5628], ["O", 0.9573, 0.8541, 0.5003], ["O", 0.9608, 0.6227, 0.5569], ["Si", 0.6678, 0.4239, 0.8311], ["O", 0.1235, 0.2317, 0.7914], ["O", 0.9743, 0.7741, 0.954], ["O", 0.2851, 0.2947, 0.4284], ["Ba", 0.3517, 0.9021, 0.7127], ["O", 0.5714, 0.5523, 0.7393], ["O", 0.2207, 0.4338, 0.7708], ["Si", 0.6905, 0.6042, 0.7623], ["O", 0.1541, 0.7081, 0.8725], ["O", 0.7667, 0.9305, 0.8125], ["O", 0.3187, 0.6216, 0.6286], ["O", 0.2515, 0.1168, 0.5099], ["Si", 0.6831, 0.6815, 0.6035], ["O", 0.1327, 0.1222, 0.4023], ["Ba", 0.0246, 0.6475, 0.4776], ["O", 0.4632, 0.5697, 0.95], ["O", 0.7511, 0.8227, 0.4293], ["Si", 0.406, 0.4332, 0.944], ["O", 0.8229, 0.5143, 0.504], ["Si", 0.8325, 0.3108, 0.9369], ["Si", 0.936, 0.9755, 0.4768], ["Ba", 0.9616, 0.5695, 0.8835], ["O", 0.3517, 0.5839, 0.8478], ["O", 0.0745, 0.5806, 0.7351], ["O", 0.7707, 0.9929, 0.9574], ["Si", 0.2897, 0.6412, 0.5379], ["O", 0.9508, 0.0613, 0.717], ["O", 0.6544, 0.6412, 0.9814], ["Si", 0.3983, 0.3771, 0.6539], ["O", 0.3851, 0.8847, 0.4047], ["O", 0.8557, 0.4096, 0.5731], ["O", 0.1943, 0.5514, 0.5178], ["O", 0.4095, 0.4117, 0.8984], ["Ba", 0.5942, 0.6394, 0.4954], ["O", 0.7711, 0.4327, 0.9563], ["Ba", 0.623, 0.6727, 0.889], ["O", 0.3831, 0.1569, 0.7198], ["Si", 0.0281, 0.7774, 0.6718], ["O", 0.6291, 0.1471, 0.994], ["O", 0.9189, 0.248, 0.9696], ["O", 0.5146, 0.414, 0.8311], ["Si", 0.5054, 0.155, 0.6931], ["O", 0.1218, 0.6148, 0.9833], ["O", 0.2123, 0.7504, 0.436], ["Ba", 0.096, 0.9036, 0.908], ["O", 0.7115, 0.6047, 0.6412], ["Ba", 0.0923, 0.4467, 0.5884], ["O", 0.4774, 0.4936, 0.4444], ["O", 0.2619, 0.345, 0.6422], ["Ba", 0.9277, 0.2259, 0.8454], ["O", 0.482, 0.4506, 0.6213], ["O", 0.5458, 0.0331, 0.9316], ["O", 0.1022, 0.0538, 0.5671], ["Ba", 0.7245, 0.3926, 0.6585], ["O", 0.9418, 0.4316, 0.692], ["O", 0.1454, 0.0718, 0.6722], ["Si", 0.1176, 0.1346, 0.5288], ["O", 0.7389, 0.8154, 0.6053], ["O", 0.4802, 0.3231, 0.9649], ["O", 0.9467, 0.9906, 0.8598], ["Ba", 0.2852, 0.0915, 0.615], ["Ba", 0.9551, 0.8554, 0.5757], ["O", 0.5206, 0.0209, 0.6743], ["O", 0.0613, 0.4276, 0.8326], ["Si", 0.1992, 0.5762, 0.7604], ["Si", 0.4495, 0.5915, 0.7141], ["O", 0.179, 0.6551, 0.7983], ["Si", 0.82, 0.9183, 0.8578], ["O", 0.9308, 0.6815, 0.6872], ["O", 0.7275, 0.2549, 0.4421], ["O", 0.8168, 0.5702, 0.74], ["Si", 0.1645, 0.3589, 0.8093], ["O", 0.6923, 0.5453, 0.8039], ["O", 0.5866, 0.0099, 0.4255], ["O", 0.104, 0.7161, 0.6367], ["O", 0.2689, 0.4346, 0.96], ["O", 0.4138, 0.0373, 0.832], ["Si", 0.0381, 0.9904, 0.689], ["Si", 0.677, 0.9296, 0.4547], ["Si", 0.6444, 0.8732, 0.792], ["O", 0.553, 0.8325, 0.8275], ["O", 0.5887, 0.8686, 0.4847], ["O", 0.3814, 0.5426, 0.5609], ["O", 0.4957, 0.8016, 0.9553], ["O", 0.0926, 0.2801, 0.5338], ["Si", 0.6926, 0.0622, 0.9242], ["Ba", 0.843, 0.2774, 0.5054], ["O", 0.4223, 0.8745, 0.8904], ["Si", 0.4263, 0.9011, 0.8435], ["O", 0.7332, 0.2062, 0.9221]]}, "structure_after_r2scan": {"lattice_angstrom": [[10.99, 0.0, 0.0], [0.0, 10.99, 0.0], [0.0, 0.0, 34.898]], "sites_fractional": [["Si", 0.0221, 0.0244, 0.3922], ["Si", 0.2298, 0.225, 0.394], ["Si", 0.9627, 0.4723, 0.3771], ["Si", 0.2682, 0.7814, 0.3966], ["Si", 0.489, 0.9782, 0.3896], ["Si", 0.7695, 0.2785, 0.3988], ["Si", 0.5125, 0.526, 0.402], ["Si", 0.7116, 0.7406, 0.3937], ["Ge", 0.1277, 0.3673, 0.3521], ["Si", 0.3795, 0.1298, 0.3557], ["Ge", 0.1263, 0.8781, 0.3548], ["Si", 0.375, 0.6305, 0.36], ["Ge", 0.6165, 0.3779, 0.3611], ["Si", 0.8728, 0.1338, 0.3581], ["Ge", 0.6176, 0.8692, 0.3491], ["Si", 0.8714, 0.6475, 0.3569], ["Si", 0.9937, 0.2445, 0.3138], ["Ge", 0.255, 0.0041, 0.3145], ["Si", 0.0024, 0.754, 0.3149], ["Ge", 0.2554, 0.5063, 0.316], ["Si", 0.5025, 0.2535, 0.3163], ["Ge", 0.7547, 0.0047, 0.3155], ["Si", 0.491, 0.7409, 0.3136], ["Ge", 0.7477, 0.4993, 0.3175], ["Si", 0.1236, 0.1264, 0.2756], ["Si", 0.3764, 0.3736, 0.2756], ["Si", 0.1236, 0.6264, 0.2756], ["Si", 0.3764, 0.8736, 0.2756], ["Si", 0.6236, 0.1264, 0.2756], ["Si", 0.8764, 0.3736, 0.2756], ["Si", 0.6236, 0.6264, 0.2756], ["Si", 0.8764, 0.8736, 0.2756], ["Si", 0.9986, 0.0014, 0.2371], ["Si", 0.2514, 0.2486, 0.2371], ["Si", 0.9986, 0.5014, 0.2371], ["Si", 0.2514, 0.7486, 0.2371], ["Si", 0.4986, 0.0014, 0.2371], ["Si", 0.7514, 0.2486, 0.2371], ["Si", 0.4986, 0.5014, 0.2371], ["Si", 0.7514, 0.7486, 0.2371], ["Ge", 0.1236, 0.3736, 0.1977], ["Si", 0.3764, 0.1264, 0.1977], ["Ge", 0.1236, 0.8736, 0.1977], ["Si", 0.3764, 0.6264, 0.1977], ["Ge", 0.6236, 0.3736, 0.1977], ["Si", 0.8764, 0.1264, 0.1977], ["Ge", 0.6236, 0.8736, 0.1977], ["Si", 0.8764, 0.6264, 0.1977], ["Si", 0.9986, 0.2486, 0.1575], ["Ge", 0.2514, 0.0014, 0.1575], ["Si", 0.9986, 0.7486, 0.1575], ["Ge", 0.2514, 0.5014, 0.1575], ["Si", 0.4986, 0.2486, 0.1575], ["Ge", 0.7514, 0.0014, 0.1575], ["Si", 0.4986, 0.7486, 0.1575], ["Ge", 0.7514, 0.5014, 0.1575], ["Si", 0.1236, 0.1264, 0.1181], ["Si", 0.3764, 0.3736, 0.1181], ["Si", 0.1236, 0.6264, 0.1181], ["Si", 0.3764, 0.8736, 0.1181], ["Si", 0.6236, 0.1264, 0.1181], ["Si", 0.8764, 0.3736, 0.1181], ["Si", 0.6236, 0.6264, 0.1181], ["Si", 0.8764, 0.8736, 0.1181], ["Si", 0.0064, 0.9897, 0.0805], ["Si", 0.2496, 0.2495, 0.0795], ["Si", 0.9962, 0.4978, 0.0793], ["Si", 0.256, 0.7491, 0.0773], ["Si", 0.5009, 0.9987, 0.0789], ["Si", 0.7551, 0.2477, 0.0803], ["Si", 0.4978, 0.5031, 0.0801], ["Si", 0.7483, 0.7525, 0.0777], ["Ge", 0.1073, 0.3563, 0.0403], ["Si", 0.3804, 0.1332, 0.0402], ["Ge", 0.1227, 0.8629, 0.0361], ["Si", 0.3819, 0.6236, 0.037], ["Ge", 0.6241, 0.3762, 0.0432], ["Si", 0.8774, 0.11, 0.0446], ["Ge", 0.598, 0.8525, 0.0371], ["Si", 0.8802, 0.6268, 0.0391], ["Si", 0.011, 0.1995, 0.0022], ["Ge", 0.2423, 0.0172, 0.0012], ["Si", 0.019, 0.7146, 0.9951], ["Ge", 0.2243, 0.5027, 0.0064], ["Si", 0.5222, 0.2419, 0.0026], ["Ge", 0.7221, 0.0112, 0.0072], ["Si", 0.5039, 0.6687, 0.9822], ["Ge", 0.7382, 0.5093, 0.0012], ["Si", 0.822, 0.5434, 0.5495], ["Ba", 0.1285, 0.2733, 0.7138], ["O", 0.9981, 0.0984, 0.4957], ["O", 0.6134, 0.2145, 0.7113], ["O", 0.9164, 0.3426, 0.9046], ["O", 0.9397, 0.9134, 0.6554], ["O", 0.2696, 0.8751, 0.6319], ["O", 0.6984, 0.2971, 0.8108], ["O", 0.9733, 0.9633, 0.432], ["O", 0.8052, 0.7754, 0.8717], ["O", 0.5833, 0.9758, 0.7635], ["O", 0.706, 0.9963, 0.8837], ["O", 0.2777, 0.3442, 0.8334], ["O", 0.4631, 0.2588, 0.6558], ["O", 0.707, 0.4668, 0.8703], ["O", 0.0807, 0.865, 0.7042], ["O", 0.3102, 0.9637, 0.955], ["O", 0.6258, 0.6289, 0.4089], ["Si", 0.2315, 0.6879, 0.8399], ["Si", 0.4386, 0.9192, 0.9355], ["Si", 0.2187, 0.7498, 0.6178], ["O", 0.5096, 0.6906, 0.598], ["Ba", 0.3331, 0.9336, 0.4816], ["O", 0.3063, 0.811, 0.8292], ["Ba", 0.657, 0.8406, 0.6786], ["O", 0.7813, 0.0119, 0.4747], ["O", 0.8761, 0.391, 0.4043], ["O", 0.3566, 0.7331, 0.513], ["O", 0.1173, 0.1128, 0.9826], ["O", 0.3938, 0.4676, 0.6918], ["Ba", 0.7639, 0.1346, 0.7574], ["O", 0.1968, 0.7329, 0.5713], ["Ba", 0.4486, 0.1995, 0.7902], ["O", 0.458, 0.7186, 0.6925], ["Si", 0.3721, 0.4376, 0.8539], ["Si", 0.9174, 0.5647, 0.7134], ["Ba", 0.2972, 0.3623, 0.4942], ["O", 0.2918, 0.627, 0.7367], ["O", 0.6666, 0.7533, 0.7667], ["Si", 0.4123, 0.5837, 0.6028], ["O", 0.695, 0.6153, 0.5621], ["O", 0.955, 0.862, 0.5008], ["O", 0.9382, 0.6301, 0.5573], ["Si", 0.6533, 0.4221, 0.8305], ["O", 0.1038, 0.2323, 0.7901], ["O", 0.9699, 0.7632, 0.9553], ["O", 0.2781, 0.2886, 0.4312], ["Ba", 0.3275, 0.9117, 0.7098], ["O", 0.5401, 0.5607, 0.7418], ["O", 0.1967, 0.438, 0.7705], ["Si", 0.6666, 0.6057, 0.7619], ["O", 0.1403, 0.706, 0.8744], ["O", 0.756, 0.9289, 0.8134], ["O", 0.297, 0.6281, 0.6288], ["O", 0.2424, 0.1229, 0.5178], ["Si", 0.6608, 0.6861, 0.6025], ["O", 0.1295, 0.1196, 0.4051], ["Ba", 0.005, 0.6576, 0.4747], ["O", 0.4614, 0.56, 0.9505], ["O", 0.7372, 0.8206, 0.433], ["Si", 0.4, 0.4256, 0.9444], ["O", 0.8057, 0.5208, 0.5035], ["Si", 0.8273, 0.3057, 0.9382], ["Si", 0.9291, 0.981, 0.4763], ["Ba", 0.9473, 0.5679, 0.8859], ["O", 0.3341, 0.5794, 0.8483], ["O", 0.0443, 0.5883, 0.7376], ["O", 0.7665, 0.987, 0.9578], ["Si", 0.268, 0.6508, 0.5373], ["O", 0.9391, 0.0799, 0.714], ["O", 0.6495, 0.6369, 0.983], ["Si", 0.38, 0.3821, 0.6535], ["O", 0.3796, 0.8865, 0.4061], ["O", 0.8343, 0.4166, 0.5734], ["O", 0.1725, 0.5639, 0.5161], ["O", 0.391, 0.4052, 0.8986], ["Ba", 0.5772, 0.6477, 0.4932], ["O", 0.7669, 0.4288, 0.9572], ["Ba", 0.6071, 0.6693, 0.8884], ["O", 0.3703, 0.1624, 0.72], ["Si", 0.0056, 0.7868, 0.6716], ["O", 0.6301, 0.1455, 0.9948], ["O", 0.9145, 0.2442, 0.9708], ["O", 0.5006, 0.4122, 0.8322], ["Si", 0.4904, 0.1601, 0.6922], ["O", 0.1233, 0.6128, 0.986], ["O", 0.2053, 0.7533, 0.4367], ["Ba", 0.0833, 0.9014, 0.911], ["O", 0.6898, 0.6101, 0.6405], ["Ba", 0.0735, 0.4561, 0.587], ["O", 0.4685, 0.4951, 0.4445], ["O", 0.2442, 0.3474, 0.6417], ["Ba", 0.9106, 0.2235, 0.8465], ["O", 0.4608, 0.457, 0.6207], ["O", 0.5397, 0.0264, 0.9347], ["O", 0.0703, 0.0702, 0.569], ["Ba", 0.7117, 0.3943, 0.6535], ["O", 0.9245, 0.4419, 0.6894], ["O", 0.1344, 0.0758, 0.6705], ["Si", 0.101, 0.1438, 0.5302], ["O", 0.7162, 0.8201, 0.6049], ["O", 0.4777, 0.3147, 0.9639], ["O", 0.934, 0.9876, 0.8622], ["Ba", 0.2686, 0.0971, 0.6117], ["Ba", 0.9326, 0.8626, 0.5749], ["O", 0.5018, 0.0262, 0.6731], ["O", 0.0469, 0.4244, 0.8338], ["Si", 0.173, 0.5805, 0.7609], ["Si", 0.4227, 0.5967, 0.7143], ["O", 0.161, 0.6575, 0.7996], ["Si", 0.8077, 0.9153, 0.8589], ["O", 0.908, 0.6924, 0.6878], ["O", 0.7333, 0.2433, 0.4409], ["O", 0.7875, 0.5696, 0.7369], ["Si", 0.1469, 0.3579, 0.8087], ["O", 0.6753, 0.5423, 0.8028], ["O", 0.5796, 0.0124, 0.4261], ["O", 0.0825, 0.723, 0.6373], ["O", 0.2662, 0.4269, 0.9627], ["O", 0.3988, 0.0355, 0.8335], ["Si", 0.0221, 0.0008, 0.6869], ["Si", 0.6667, 0.9346, 0.4564], ["Si", 0.6325, 0.8753, 0.7927], ["O", 0.5403, 0.8335, 0.8277], ["O", 0.5766, 0.8807, 0.4874], ["O", 0.3546, 0.5486, 0.5609], ["O", 0.4863, 0.7926, 0.9557], ["O", 0.0759, 0.2904, 0.5321], ["Si", 0.6853, 0.0571, 0.9256], ["Ba", 0.8349, 0.2847, 0.5034], ["O", 0.4164, 0.8721, 0.8916], ["Si", 0.414, 0.8993, 0.8448], ["O", 0.728, 0.2008, 0.9233]]}, "definitions": "The barrier for holes is the channel's valence edge less the insulator's, and that for electrons is the insulator's conduction edge less the channel's. By our own rule, the glass's valence edge passes over one filled level for every 20 anions, which in oxides usually puts it 0.2 to 0.7 eV under the highest, and with nitrogen can put it further. Its conduction edge passes over up to as many empty levels that are spread over fewer than ten atoms.", "run_times": ["r²SCAN and HSE06 on the channel's crystal in our DFT code (8 atoms): 120 s on 16 vCPUs (Intel Xeon).", "melt, quench and vibrations of the glass with PET-MAD, 6 runs (104 atoms): 977 to 2,021 s each on 4 vCPUs (AMD EPYC, Intel Xeon).", "r²SCAN relaxation of the glass in our DFT code, 6 runs (104 atoms): 149 to 1,485 s each on 16 vCPUs (AMD EPYC, Intel Xeon).", "levels of the glass in our DFT code, once with HSE06 and twice with dielectric-dependent PBE0, 6 runs (104 atoms): 160 to 282 s each on 16 vCPUs (AMD EPYC).", "melt and quench of the insulator on the channel with PET-MAD, 10 runs (221 atoms): 828 to 1,440 s each on 16 vCPUs (AMD EPYC).", "r²SCAN relaxation of the stack in our DFT code, 10 runs (221 atoms): 149 to 398 s each on 16 vCPUs (AMD EPYC, Intel Xeon)."]}